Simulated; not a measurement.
{"material": "Cd(0001) on MoSi₂(001) (molybdenum disilicide structure)", "family": "metal films on silicides and a germanide", "design": {"metal": "Cd(0001)", "substrate": "MoSi2(001)"}, "interface": "Cd(0001) on MoSi₂(001) (molybdenum disilicide structure)", "metal_structure": "hcp", "model": "A clean film on a clean face, at 0 K. It is strained to a common cell with at least six of its atoms to a layer, and never to a smaller one or a multiple of that, even where the two lattices match, so it usually meets the face at many different sites. The work of adhesion is the work to part them, or twice the metal's surface energy if that is less. The contact angle follows from it by the Young–Dupré equation.", "method": "r²SCAN+rVV10 with PAW at 450 eV, in the DFT code. The learned potential PET-MAD searched for the face's reconstruction and the film's placing, and DFT relaxed the lowest that it found, with the ceramic's lower half held and the film's outer layers rigid. There is no dipole correction. Each material's crystal and surface energy, and an insulator's band edges, were calculated once beforehand, and aren't among this design's timed runs.", "check_against_measurements": {"summary": "No measurement of wetting was found for these crystals, so the values are unchecked. On insulating oxides and halides, the same method's changes were 0.73 J/m² off, against 0.84 for predicting none.", "properties": {}}, "known_limit": "The work to part is the strained film's, while the metal's surface energy is the unstrained one. The contact angle, the cap on the work of adhesion and any interface energy therefore mix the two, and may be biased where the strain changes the film's area by over 5%, as it does in this cell. The size of that bias wasn't calculated.", "work_of_adhesion_J_per_m2": 0.92, "work_to_part_J_per_m2": 1.48, "work_to_part_before_sides_relax_J_per_m2": 1.76, "work_to_part_by_PET_MAD_J_per_m2": 0.88, "given_back_as_sides_relax_J_per_m2": {"film": 0.26, "ceramic": 0.03}, "contact_angle_degrees": 0, "metal_surface_energy_J_per_m2": 0.46, "ceramic_surface_energy_mean_of_both_faces_J_per_m2": 2.74, "first_layer_above_highest_ceramic_atom_angstrom": 2.56, "first_layer_to_nearest_ceramic_atom": {"Cd–Si": {"least_angstrom": 2.64, "mean_angstrom": 2.96, "film_atoms": 16, "film_atoms_near_the_least": 11, "near_means_within_angstrom": 0.35}, "Cd–Mo": {"least_angstrom": 3.06, "mean_angstrom": 4.06, "film_atoms": 16, "film_atoms_near_the_least": 4, "near_means_within_angstrom": 0.35}}, "in_the_top_angstrom_of_a_cell_of_the_bare_face": "1 Si", "area_angstrom2": 112.4, "film_principal_strains": [-0.025, -0.056], "angle_as_laid_between_film_shortest_in_plane_bond_and_face_shortest_repeat_degrees": 4.1, "k_mesh": [3, 3, 1], "crystals": ["MoSi₂ is indexed in I4/mmm, with a = 3.197 Å, c = 7.811 Å, as DFT relaxed it. It started from the Crystallography Open Database's entry 1010282, which PET-MAD relaxed first."], "structure_relaxed_by_PET_MAD": {"cell_angstrom": [[3.197, 9.59, 0.0], [-9.59, 6.393, 0.0], [0.0, 0.0, 33.003]], "elements": ["Si", "Si", "Si", "Si", "Si", "Si", "Si", "Si", "Si", "Si", "Si", "Mo", "Mo", "Mo", "Mo", "Mo", "Mo", "Mo", "Mo", "Mo", "Mo", "Mo", "Si", "Si", "Si", "Si", "Si", "Si", "Si", "Si", "Si", "Si", "Si", "Si", "Si", "Si", "Si", "Si", "Si", "Si", "Si", "Si", "Si", "Si", "Mo", "Mo", "Mo", "Mo", "Mo", "Mo", "Mo", "Mo", "Mo", "Mo", "Mo", "Si", "Si", "Si", "Si", "Si", "Si", "Si", "Si", "Si", "Si", "Si", "Si", "Si", "Si", "Si", "Si", "Si", "Si", "Si", "Si", "Si", "Si", "Mo", "Mo", "Mo", "Mo", "Mo", "Mo", "Mo", "Mo", "Mo", "Mo", "Mo", "Si", "Si", "Si", "Si", "Si", "Si", "Si", "Si", "Si", "Si", "Si", "Cd", "Cd", "Cd", "Cd", "Cd", "Cd", "Cd", "Cd", "Cd", "Cd", "Cd", "Cd", "Cd", "Cd", "Cd", "Cd", "Cd", "Cd", "Cd", "Cd", "Cd", "Cd", "Cd", "Cd", "Cd", "Cd", "Cd", "Cd", "Cd", "Cd", "Cd", "Cd", "Cd", "Cd", "Cd", "Cd", "Cd", "Cd", "Cd", "Cd", "Cd", "Cd", "Cd", "Cd", "Cd", "Cd", "Cd", "Cd", "Cd", "Cd", "Cd", "Cd", "Cd", "Cd", "Cd", "Cd", "Cd", "Cd", "Cd", "Cd", "Cd", "Cd", "Cd", "Cd"], "positions_angstrom": [[-4.795, 7.992, 5.5], [-4.795, 11.189, 5.5], [-4.795, 14.386, 5.5], [-1.598, 4.795, 5.5], [-1.598, 7.992, 5.5], [-1.598, 11.189, 5.5], [-4.795, 4.795, 5.5], [-7.992, 7.992, 5.5], [1.598, 4.795, 5.5], [1.598, 7.992, 5.5], [-1.598, 1.599, 5.5], [-6.393, 6.394, 6.724], [-6.393, 9.59, 6.724], [-6.393, 12.787, 6.724], [-3.197, 3.197, 6.724], [-3.197, 6.394, 6.724], [-3.197, 9.59, 6.724], [-3.197, 12.787, 6.724], [0.0, 0.0, 6.724], [0.0, 3.197, 6.724], [0.0, 6.394, 6.724], [0.0, 9.59, 6.724], [-4.795, 7.992, 8.0], [-4.795, 11.189, 8.0], [-4.795, 14.386, 8.0], [-1.598, 4.795, 8.0], [-1.598, 7.992, 8.0], [-1.598, 11.189, 8.0], [-4.795, 4.795, 8.0], [-7.992, 7.992, 8.0], [-7.992, 11.189, 8.0], [1.599, 7.992, 8.0], [-1.598, 1.599, 8.0], [-6.393, 6.394, 9.302], [-6.393, 9.59, 9.302], [-6.393, 12.787, 9.302], [-3.196, 3.197, 9.302], [-3.196, 6.394, 9.302], [-3.196, 9.59, 9.302], [-3.196, 12.787, 9.302], [-9.59, 6.394, 9.302], [0.0, 3.197, 9.302], [0.0, 6.394, 9.302], [0.0, 9.59, 9.302], [-4.795, 7.992, 10.603], [-4.795, 11.189, 10.603], [-4.795, 14.385, 10.603], [-1.598, 4.795, 10.603], [-1.598, 7.992, 10.603], [-1.598, 11.189, 10.603], [-4.795, 4.795, 10.603], [-7.992, 7.992, 10.603], [1.598, 4.795, 10.603], [1.598, 7.992, 10.603], [-1.598, 1.598, 10.603], [-6.389, 6.393, 11.884], [-6.39, 9.592, 11.888], [-6.393, 12.788, 11.886], [-3.195, 3.196, 11.886], [-3.197, 6.393, 11.888], [-3.199, 9.59, 11.888], [-3.196, 12.786, 11.884], [-9.592, 6.395, 11.885], [-0.001, 3.2, 11.89], [0.001, 6.395, 11.889], [0.001, 9.594, 11.888], [-4.791, 7.989, 13.202], [-4.798, 11.187, 13.193], [-4.793, 14.386, 13.183], [-1.598, 4.798, 13.199], [-1.598, 7.991, 13.194], [-1.595, 11.188, 13.192], [-4.786, 4.791, 13.192], [-7.984, 7.994, 13.176], [-7.989, 11.194, 13.196], [1.596, 7.994, 13.195], [-1.6, 1.602, 13.199], [-6.39, 6.391, 14.452], [-6.394, 9.59, 14.462], [-6.386, 12.791, 14.462], [-3.199, 3.193, 14.477], [-3.197, 6.384, 14.493], [-3.206, 9.585, 14.464], [-3.202, 12.784, 14.45], [-9.581, 6.396, 14.452], [0.008, 3.198, 14.457], [0.01, 6.404, 14.485], [0.0, 9.602, 14.48], [-4.8, 7.997, 15.768], [-4.786, 11.202, 15.747], [-4.778, 14.388, 15.726], [-1.566, 4.768, 15.733], [-1.618, 8.011, 15.719], [-1.639, 11.199, 15.733], [-4.822, 4.79, 15.742], [-7.986, 7.964, 15.696], [-7.972, 11.206, 15.73], [1.648, 8.024, 15.734], [-1.568, 1.59, 15.757], [-7.141, 20.36, 18.77], [-7.3, 17.556, 18.575], [-7.383, 14.732, 18.858], [-4.26, 21.478, 19.26], [-9.368, 22.243, 17.636], [-9.565, 19.175, 17.602], [-9.772, 16.119, 17.666], [-6.342, 22.783, 17.642], [-11.73, 23.6, 18.523], [-11.821, 20.748, 18.561], [-11.877, 17.861, 18.799], [-8.838, 24.578, 19.202], [-14.262, 25.381, 17.966], [-14.416, 22.42, 18.124], [-14.586, 19.53, 18.161], [-11.325, 26.329, 18.335], [-7.994, 22.142, 20.925], [-8.119, 19.258, 21.355], [-8.284, 16.429, 21.241], [-5.273, 23.233, 21.67], [-10.431, 23.649, 21.948], [-10.507, 20.857, 21.907], [-10.653, 18.032, 21.884], [-7.657, 24.772, 22.034], [-12.759, 25.33, 20.865], [-12.909, 22.442, 20.992], [-13.071, 19.601, 21.073], [-10.069, 26.402, 21.553], [-5.554, 20.454, 21.961], [-5.618, 17.649, 21.871], [-15.378, 21.231, 21.897], [-12.401, 27.982, 22.02], [-7.155, 20.575, 24.718], [-7.355, 17.778, 24.718], [-7.555, 14.981, 24.718], [-4.558, 21.774, 24.718], [-9.553, 22.174, 24.718], [-9.753, 19.376, 24.718], [-9.952, 16.579, 24.718], [-6.956, 23.372, 24.718], [-11.95, 23.772, 24.718], [-12.15, 20.975, 24.718], [-12.35, 18.178, 24.718], [-9.353, 24.971, 24.718], [-14.348, 25.37, 24.718], [-14.548, 22.573, 24.718], [-14.748, 19.776, 24.718], [-11.751, 26.569, 24.718], [-7.888, 22.04, 27.503], [-8.088, 19.243, 27.503], [-8.288, 16.446, 27.503], [-5.291, 23.239, 27.503], [-10.285, 23.639, 27.503], [-10.485, 20.842, 27.503], [-10.685, 18.044, 27.503], [-7.688, 24.838, 27.503], [-12.683, 25.237, 27.503], [-12.883, 22.44, 27.503], [-13.083, 19.643, 27.503], [-10.086, 26.436, 27.503], [-5.49, 20.442, 27.503], [-5.69, 17.645, 27.503], [-15.48, 21.241, 27.503], [-12.483, 28.034, 27.503]]}, "structure_relaxed_by_DFT": {"cell_angstrom": [[3.197, 9.59, 0.0], [-9.59, 6.393, 0.0], [0.0, 0.0, 33.003]], "elements": ["Si", "Si", "Si", "Si", "Si", "Si", "Si", "Si", "Si", "Si", "Si", "Mo", "Mo", "Mo", "Mo", "Mo", "Mo", "Mo", "Mo", "Mo", "Mo", "Mo", "Si", "Si", "Si", "Si", "Si", "Si", "Si", "Si", "Si", "Si", "Si", "Si", "Si", "Si", "Si", "Si", "Si", "Si", "Si", "Si", "Si", "Si", "Mo", "Mo", "Mo", "Mo", "Mo", "Mo", "Mo", "Mo", "Mo", "Mo", "Mo", "Si", "Si", "Si", "Si", "Si", "Si", "Si", "Si", "Si", "Si", "Si", "Si", "Si", "Si", "Si", "Si", "Si", "Si", "Si", "Si", "Si", "Si", "Mo", "Mo", "Mo", "Mo", "Mo", "Mo", "Mo", "Mo", "Mo", "Mo", "Mo", "Si", "Si", "Si", "Si", "Si", "Si", "Si", "Si", "Si", "Si", "Si", "Cd", "Cd", "Cd", "Cd", "Cd", "Cd", "Cd", "Cd", "Cd", "Cd", "Cd", "Cd", "Cd", "Cd", "Cd", "Cd", "Cd", "Cd", "Cd", "Cd", "Cd", "Cd", "Cd", "Cd", "Cd", "Cd", "Cd", "Cd", "Cd", "Cd", "Cd", "Cd", "Cd", "Cd", "Cd", "Cd", "Cd", "Cd", "Cd", "Cd", "Cd", "Cd", "Cd", "Cd", "Cd", "Cd", "Cd", "Cd", "Cd", "Cd", "Cd", "Cd", "Cd", "Cd", "Cd", "Cd", "Cd", "Cd", "Cd", "Cd", "Cd", "Cd", "Cd", "Cd"], "positions_angstrom": [[-4.795, 7.992, 5.5], [-4.795, 11.189, 5.5], [-4.795, 14.386, 5.5], [-1.598, 4.795, 5.5], [-1.598, 7.992, 5.5], [-1.598, 11.189, 5.5], [-4.795, 4.795, 5.5], [-7.992, 7.992, 5.5], [1.598, 4.795, 5.5], [1.598, 7.992, 5.5], [-1.598, 1.599, 5.5], [-6.393, 6.394, 6.724], [-6.393, 9.59, 6.724], [-6.393, 12.787, 6.724], [-3.197, 3.197, 6.724], [-3.197, 6.394, 6.724], [-3.197, 9.59, 6.724], [-3.197, 12.787, 6.724], [0.0, 0.0, 6.724], [0.0, 3.197, 6.724], [0.0, 6.394, 6.724], [0.0, 9.59, 6.724], [-4.795, 7.992, 8.0], [-4.795, 11.189, 8.0], [-4.795, 14.386, 8.0], [-1.598, 4.795, 8.0], [-1.598, 7.992, 8.0], [-1.598, 11.189, 8.0], [-4.795, 4.795, 8.0], [-7.992, 7.992, 8.0], [-7.992, 11.189, 8.0], [1.599, 7.992, 8.0], [-1.598, 1.599, 8.0], [-6.393, 6.394, 9.302], [-6.393, 9.59, 9.302], [-6.393, 12.787, 9.302], [-3.196, 3.197, 9.302], [-3.196, 6.394, 9.302], [-3.196, 9.59, 9.302], [-3.196, 12.787, 9.302], [-9.59, 6.394, 9.302], [0.0, 3.197, 9.302], [0.0, 6.394, 9.302], [0.0, 9.59, 9.302], [-4.795, 7.992, 10.603], [-4.795, 11.189, 10.603], [-4.795, 14.385, 10.603], [-1.598, 4.795, 10.603], [-1.598, 7.992, 10.603], [-1.598, 11.189, 10.603], [-4.795, 4.795, 10.603], [-7.992, 7.992, 10.603], [1.598, 4.795, 10.603], [1.598, 7.992, 10.603], [-1.598, 1.598, 10.603], [-6.39, 6.392, 11.905], [-6.392, 9.592, 11.908], [-6.392, 12.789, 11.906], [-3.194, 3.194, 11.908], [-3.196, 6.394, 11.911], [-3.2, 9.589, 11.91], [-3.198, 12.785, 11.901], [-9.59, 6.394, 11.901], [-0.002, 3.198, 11.91], [0.002, 6.396, 11.911], [-0.0, 9.594, 11.909], [-4.795, 7.993, 13.23], [-4.799, 11.189, 13.215], [-4.79, 14.387, 13.208], [-1.594, 4.801, 13.229], [-1.601, 7.995, 13.232], [-1.596, 11.191, 13.22], [-4.779, 4.794, 13.222], [-7.981, 7.996, 13.202], [-7.994, 11.195, 13.223], [1.585, 7.997, 13.229], [-1.602, 1.601, 13.228], [-6.397, 6.388, 14.495], [-6.406, 9.596, 14.505], [-6.369, 12.792, 14.495], [-3.197, 3.19, 14.516], [-3.189, 6.381, 14.541], [-3.222, 9.592, 14.485], [-3.202, 12.79, 14.465], [-9.574, 6.395, 14.472], [0.014, 3.196, 14.488], [0.016, 6.415, 14.538], [-0.016, 9.607, 14.529], [-4.806, 7.978, 15.779], [-4.776, 11.212, 15.767], [-4.79, 14.362, 15.764], [-1.575, 4.766, 15.748], [-1.628, 8.015, 15.749], [-1.637, 11.228, 15.75], [-4.805, 4.777, 15.756], [-7.993, 7.948, 15.707], [-7.969, 11.238, 15.734], [1.652, 8.07, 15.765], [-1.582, 1.571, 15.778], [-7.145, 20.338, 18.853], [-7.296, 17.548, 18.623], [-7.42, 14.723, 18.868], [-4.267, 21.469, 19.262], [-9.333, 22.202, 17.665], [-9.564, 19.153, 17.595], [-9.799, 16.07, 17.656], [-6.291, 22.687, 17.58], [-11.762, 23.573, 18.432], [-11.885, 20.724, 18.509], [-11.92, 17.842, 18.754], [-8.92, 24.572, 19.189], [-14.284, 25.406, 17.9], [-14.448, 22.403, 18.057], [-14.626, 19.512, 18.148], [-11.372, 26.305, 18.28], [-8.019, 22.129, 20.924], [-8.129, 19.245, 21.404], [-8.284, 16.418, 21.251], [-5.303, 23.206, 21.655], [-10.435, 23.619, 21.858], [-10.551, 20.834, 21.817], [-10.684, 18.015, 21.782], [-7.659, 24.78, 21.903], [-12.766, 25.297, 20.75], [-12.921, 22.414, 20.869], [-13.09, 19.57, 20.978], [-10.092, 26.37, 21.469], [-5.53, 20.418, 21.859], [-5.611, 17.622, 21.789], [-15.391, 21.208, 21.778], [-12.398, 27.966, 21.896], [-7.158, 20.574, 24.566], [-7.358, 17.777, 24.566], [-7.558, 14.98, 24.566], [-4.561, 21.773, 24.566], [-9.556, 22.173, 24.566], [-9.756, 19.376, 24.566], [-9.956, 16.578, 24.566], [-6.959, 23.372, 24.566], [-11.954, 23.771, 24.566], [-12.153, 20.974, 24.566], [-12.353, 18.177, 24.566], [-9.356, 24.97, 24.566], [-14.351, 25.37, 24.566], [-14.551, 22.572, 24.566], [-14.751, 19.775, 24.566], [-11.754, 26.568, 24.566], [-7.891, 22.04, 27.351], [-8.091, 19.242, 27.351], [-8.291, 16.445, 27.351], [-5.294, 23.238, 27.351], [-10.288, 23.638, 27.351], [-10.488, 20.841, 27.351], [-10.688, 18.044, 27.351], [-7.691, 24.837, 27.351], [-12.686, 25.236, 27.351], [-12.886, 22.439, 27.351], [-13.086, 19.642, 27.351], [-10.089, 26.435, 27.351], [-5.493, 20.441, 27.351], [-5.693, 17.644, 27.351], [-15.483, 21.24, 27.351], [-12.486, 28.033, 27.351]]}, "work_of_adhesion_is_capped": "The calculated work to part is larger than the metal's own work of cohesion, so the work of adhesion is the latter. The work to part is the interface's, and a margin of under about 0.1 J/m² doesn't settle which would break first.", "notes_on_the_results": {"warnings": ["In every placing that PET-MAD tried, some atom left its layer, so this interface is not abrupt."]}, "run_times": ["search of a film's placings with PET-MAD (163 atoms): 205 s on 16 vCPUs (AMD EPYC).", "r²SCAN+rVV10 relaxation of a slab, 5 runs (64 to 163 atoms): 71 to 1,142 s each on 16 vCPUs (AMD EPYC, Intel Xeon)."]}